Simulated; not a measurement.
{"material": "amorphous In₀.₆Y₀.₄O₁.₅ on GaN", "family": "amorphous insulators on GaN and silicon carbide", "design": {"channel": "GaN", "host": "In", "guest": "Y", "share": 0.4, "nitrogen": 0}, "what": "one periodic stack of amorphous In₀.₆Y₀.₄O₁.₅ and GaN(0001), with two interfaces", "formula": "Ga120In28Y18H18N120O78", "method": "Quenched from the melt with the learned potential PET-MAD, and partly relaxed in r²SCAN with the channel's inner planes held. The barriers use this stack's line-up, HSE06 edges for the channel, and dielectric-dependent PBE0 edges for the vibrating glass. The channel is two mirrored halves, whose backs are capped with hydrogen and face each other across a gap.", "check_against_measurements": {"summary": "Barriers for holes were compared with 18 photoemission values from three groups, mostly of simple oxides on GaN. A change of insulator within one group's values was 0.63 eV off, against 1.03 eV for predicting no change, but among the metal oxides alone it was hardly better than predicting no change. Barriers for electrons failed the same check (1.6 eV off, no better than no change), and oxynitrides, the interface's own dipole and the other properties are unchecked.", "properties": {"barrier for holes": {"bar": "missed, with an error in a change of 0.63 eV, where 0.5 was allowed and predicting no change gives 1.03", "least_change_taken_as_resolved": "0.65 eV"}}, "failed": {"barrier for electrons": "an error in a change of 1.63 eV, against a bar of 0.50 and 1.60 for predicting no change"}}, "known_limit": "Against 12 measured cases on GaN and SiC, ten of this method's conduction edges were within about 0.8 eV, as often high as low. MgO's was about 3 eV too low, and that of an oxide of Al and Ti 1.5 eV too high. So a change in the barrier for electrons between insulators was no better than predicting none.", "caveats": ["By our own rule, a cell is partly crystallised if its cations' strongest Bragg peak is over half a perfect crystal's. Glassy ones have 0.15 to 0.4 of it, and some lie between.", "The hybrid's gaps of these glasses can miss those of real films by about 2 eV either way. Silica's is 9.9 eV against a measured 8.9 (Afanas'ev and Stesmans, 2000), and MgO's barriers on GaN are 2.3 eV for holes and 0.1 for electrons, against a measured 1.2 and 2.8 (Supardan and colleagues, 2019)."], "quench_ps": 13.8, "partly_crystallised": false, "strongest_bragg_peak_of_the_cations": 0.26, "barriers_ev": {"electrons": -1.034, "holes": 1.632}, "r2scan_gap_at_one_k_point_ev": 1.233, "largest_force_left_ev_angstrom": 0.108, "structure_from_learned_potential": {"lattice_angstrom": [[9.567, 5.524, 0.0], [-9.567, 5.524, 0.0], [0.0, 0.0, 47.94]], "sites_fractional": [["Ga", 0.9965, 0.4987, 0.5847], ["Ga", 0.1737, 0.8349, 0.5862], ["Ga", 0.0071, 0.0022, 0.5848], ["Ga", 0.1658, 0.3393, 0.5864], ["Ga", 0.3419, 0.6701, 0.5853], ["Ga", 0.3348, 0.17, 0.5847], ["Ga", 0.4998, 0.5005, 0.5856], ["Ga", 0.6715, 0.8355, 0.5862], ["Ga", 0.5046, 0.0043, 0.5862], ["Ga", 0.6626, 0.336, 0.5854], ["Ga", 0.8392, 0.6686, 0.5856], ["Ga", 0.836, 0.1653, 0.5836], ["N", 0.1692, 0.6658, 0.5727], ["N", 0.3373, 0.003, 0.5723], ["N", 0.169, 0.1729, 0.572], ["N", 0.3351, 0.5018, 0.5716], ["N", 0.5068, 0.8389, 0.5721], ["N", 0.499, 0.3356, 0.5711], ["N", 0.6692, 0.6678, 0.5727], ["N", 0.8375, 0.9991, 0.5718], ["N", 0.6694, 0.1697, 0.5721], ["N", 0.8322, 0.5007, 0.5714], ["N", 0.0069, 0.8348, 0.5719], ["N", 0.0001, 0.3344, 0.5713], ["Ga", 0.167, 0.6666, 0.5317], ["Ga", 0.3339, 0.0002, 0.5315], ["Ga", 0.1671, 0.168, 0.5315], ["Ga", 0.3335, 0.5, 0.5314], ["Ga", 0.5011, 0.8343, 0.5315], ["Ga", 0.5, 0.3338, 0.531], ["Ga", 0.6669, 0.6667, 0.5318], ["Ga", 0.8336, 0.9994, 0.5312], ["Ga", 0.6667, 0.1671, 0.5315], ["Ga", 0.833, 0.4999, 0.5312], ["Ga", 0.0009, 0.8333, 0.5314], ["Ga", 0.0006, 0.3337, 0.531], ["N", 0.0, 0.5, 0.5177], ["N", 0.1667, 0.8333, 0.5177], ["N", 0.0, 0.0, 0.5177], ["N", 0.1667, 0.3333, 0.5177], ["N", 0.3333, 0.6667, 0.5177], ["N", 0.3333, 0.1667, 0.5177], ["N", 0.5, 0.5, 0.5177], ["N", 0.6667, 0.8333, 0.5177], ["N", 0.5, 0.0, 0.5177], ["N", 0.6667, 0.3333, 0.5177], ["N", 0.8333, 0.6667, 0.5177], ["N", 0.8333, 0.1667, 0.5177], ["Ga", 0.0, 0.5, 0.4769], ["Ga", 0.1667, 0.8333, 0.4769], ["Ga", 0.0, 0.0, 0.4769], ["Ga", 0.1667, 0.3333, 0.4769], ["Ga", 0.3333, 0.6667, 0.4769], ["Ga", 0.3333, 0.1667, 0.4769], ["Ga", 0.5, 0.5, 0.4769], ["Ga", 0.6667, 0.8333, 0.4769], ["Ga", 0.5, 0.0, 0.4769], ["Ga", 0.6667, 0.3333, 0.4769], ["Ga", 0.8333, 0.6667, 0.4769], ["Ga", 0.8333, 0.1667, 0.4769], ["N", 0.1667, 0.6667, 0.4636], ["N", 0.3333, 1.0, 0.4636], ["N", 0.1667, 0.1667, 0.4636], ["N", 0.3333, 0.5, 0.4636], ["N", 0.5, 0.8333, 0.4636], ["N", 0.5, 0.3333, 0.4636], ["N", 0.6667, 0.6667, 0.4636], ["N", 0.8333, 1.0, 0.4636], ["N", 0.6667, 0.1667, 0.4636], ["N", 0.8333, 0.5, 0.4636], ["N", 0.0, 0.8333, 0.4636], ["N", 1.0, 0.3333, 0.4636], ["Ga", 0.1667, 0.6667, 0.4227], ["Ga", 0.3333, 1.0, 0.4227], ["Ga", 0.1667, 0.1667, 0.4227], ["Ga", 0.3333, 0.5, 0.4227], ["Ga", 0.5, 0.8333, 0.4227], ["Ga", 0.5, 0.3333, 0.4227], ["Ga", 0.6667, 0.6667, 0.4227], ["Ga", 0.8333, 1.0, 0.4227], ["Ga", 0.6667, 0.1667, 0.4227], ["Ga", 0.8333, 0.5, 0.4227], ["Ga", 0.0, 0.8333, 0.4227], ["Ga", 1.0, 0.3333, 0.4227], ["N", 0.0, 0.5, 0.4094], ["N", 0.1667, 0.8333, 0.4094], ["N", 0.0, 0.0, 0.4094], ["N", 0.1667, 0.3333, 0.4094], ["N", 0.3333, 0.6667, 0.4094], ["N", 0.3333, 0.1667, 0.4094], ["N", 0.5, 0.5, 0.4094], ["N", 0.6667, 0.8333, 0.4094], ["N", 0.5, 0.0, 0.4094], ["N", 0.6667, 0.3333, 0.4094], ["N", 0.8333, 0.6667, 0.4094], ["N", 0.8333, 0.1667, 0.4094], ["Ga", 0.0, 0.5, 0.3686], ["Ga", 0.1667, 0.8333, 0.3686], ["Ga", 0.0, 0.0, 0.3686], ["Ga", 0.1667, 0.3333, 0.3686], ["Ga", 0.3333, 0.6667, 0.3686], ["Ga", 0.3333, 0.1667, 0.3686], ["Ga", 0.5, 0.5, 0.3686], ["Ga", 0.6667, 0.8333, 0.3686], ["Ga", 0.5, 0.0, 0.3686], ["Ga", 0.6667, 0.3333, 0.3686], ["Ga", 0.8333, 0.6667, 0.3686], ["Ga", 0.8333, 0.1667, 0.3686], ["N", 0.1667, 0.6667, 0.3552], ["N", 0.3333, 1.0, 0.3552], ["N", 0.1667, 0.1667, 0.3552], ["N", 0.3333, 0.5, 0.3552], ["N", 0.5, 0.8333, 0.3552], ["N", 0.5, 0.3333, 0.3552], ["N", 0.6667, 0.6667, 0.3552], ["N", 0.8333, 1.0, 0.3552], ["N", 0.6667, 0.1667, 0.3552], ["N", 0.8333, 0.5, 0.3552], ["N", 0.0, 0.8333, 0.3552], ["N", 1.0, 0.3333, 0.3552], ["H", 0.3333, 1.0, 0.3339], ["H", 0.1667, 0.1667, 0.3339], ["H", 0.3333, 0.5, 0.3339], ["H", 0.5, 0.8333, 0.3339], ["H", 0.6667, 0.6667, 0.3339], ["H", 0.6667, 0.1667, 0.3339], ["H", 0.8333, 0.5, 0.3339], ["H", 0.0, 0.8333, 0.3339], ["H", 1.0, 0.3333, 0.3339], ["Ga", 0.0041, 0.5025, 0.9993], ["Ga", 0.1711, 0.8342, 0.9996], ["Ga", 0.0016, 0.0012, 0.9998], ["Ga", 0.1713, 0.3322, 0.0005], ["Ga", 0.3382, 0.6695, 0.0021], ["Ga", 0.3394, 0.1686, 0.9998], ["Ga", 0.5064, 0.5025, 0.9982], ["Ga", 0.6704, 0.8351, 0.0006], ["Ga", 0.5015, 0.9987, 0.9998], ["Ga", 0.6705, 0.3367, 0.0005], ["Ga", 0.8378, 0.6684, 0.9978], ["Ga", 0.839, 0.168, 0.0003], ["N", 0.1702, 0.669, 0.014], ["N", 0.3372, 0.0009, 0.0133], ["N", 0.1699, 0.1654, 0.0135], ["N", 0.3383, 0.5001, 0.0132], ["N", 0.5048, 0.8362, 0.0143], ["N", 0.5036, 0.3352, 0.0135], ["N", 0.6717, 0.6678, 0.0128], ["N", 0.8372, 0.0017, 0.0138], ["N", 0.6696, 0.1674, 0.0127], ["N", 0.8376, 0.5032, 0.013], ["N", 0.0025, 0.8342, 0.0126], ["N", 0.0049, 0.3355, 0.0133], ["Ga", 0.1667, 0.6671, 0.0542], ["Ga", 0.3337, 0.9999, 0.0539], ["Ga", 0.167, 0.1661, 0.054], ["Ga", 0.3345, 0.4996, 0.0539], ["Ga", 0.5009, 0.8342, 0.0545], ["Ga", 0.5003, 0.3338, 0.0539], ["Ga", 0.6674, 0.6663, 0.0535], ["Ga", 0.834, 0.0002, 0.0542], ["Ga", 0.6669, 0.1667, 0.0537], ["Ga", 0.8343, 0.5011, 0.0536], ["Ga", 0.9999, 0.8331, 0.0534], ["Ga", 0.0009, 0.3341, 0.0539], ["N", 0.0, 0.5, 0.0675], ["N", 0.1667, 0.8333, 0.0675], ["N", 0.0, 0.0, 0.0675], ["N", 0.1667, 0.3333, 0.0675], ["N", 0.3333, 0.6667, 0.0675], ["N", 0.3333, 0.1667, 0.0675], ["N", 0.5, 0.5, 0.0675], ["N", 0.6667, 0.8333, 0.0675], ["N", 0.5, 0.0, 0.0675], ["N", 0.6667, 0.3333, 0.0675], ["N", 0.8333, 0.6667, 0.0675], ["N", 0.8333, 0.1667, 0.0675], ["Ga", 0.0, 0.5, 0.1084], ["Ga", 0.1667, 0.8333, 0.1084], ["Ga", 0.0, 0.0, 0.1084], ["Ga", 0.1667, 0.3333, 0.1084], ["Ga", 0.3333, 0.6667, 0.1084], ["Ga", 0.3333, 0.1667, 0.1084], ["Ga", 0.5, 0.5, 0.1084], ["Ga", 0.6667, 0.8333, 0.1084], ["Ga", 0.5, 0.0, 0.1084], ["Ga", 0.6667, 0.3333, 0.1084], ["Ga", 0.8333, 0.6667, 0.1084], ["Ga", 0.8333, 0.1667, 0.1084], ["N", 0.1667, 0.6667, 0.1217], ["N", 0.3333, 1.0, 0.1217], ["N", 0.1667, 0.1667, 0.1217], ["N", 0.3333, 0.5, 0.1217], ["N", 0.5, 0.8333, 0.1217], ["N", 0.5, 0.3333, 0.1217], ["N", 0.6667, 0.6667, 0.1217], ["N", 0.8333, 1.0, 0.1217], ["N", 0.6667, 0.1667, 0.1217], ["N", 0.8333, 0.5, 0.1217], ["N", 0.0, 0.8333, 0.1217], ["N", 1.0, 0.3333, 0.1217], ["Ga", 0.1667, 0.6667, 0.1625], ["Ga", 0.3333, 1.0, 0.1625], ["Ga", 0.1667, 0.1667, 0.1625], ["Ga", 0.3333, 0.5, 0.1625], ["Ga", 0.5, 0.8333, 0.1625], ["Ga", 0.5, 0.3333, 0.1625], ["Ga", 0.6667, 0.6667, 0.1625], ["Ga", 0.8333, 1.0, 0.1625], ["Ga", 0.6667, 0.1667, 0.1625], ["Ga", 0.8333, 0.5, 0.1625], ["Ga", 0.0, 0.8333, 0.1625], ["Ga", 1.0, 0.3333, 0.1625], ["N", 0.0, 0.5, 0.1759], ["N", 0.1667, 0.8333, 0.1759], ["N", 0.0, 0.0, 0.1759], ["N", 0.1667, 0.3333, 0.1759], ["N", 0.3333, 0.6667, 0.1759], ["N", 0.3333, 0.1667, 0.1759], ["N", 0.5, 0.5, 0.1759], ["N", 0.6667, 0.8333, 0.1759], ["N", 0.5, 0.0, 0.1759], ["N", 0.6667, 0.3333, 0.1759], ["N", 0.8333, 0.6667, 0.1759], ["N", 0.8333, 0.1667, 0.1759], ["Ga", 0.0, 0.5, 0.2167], ["Ga", 0.1667, 0.8333, 0.2167], ["Ga", 0.0, 0.0, 0.2167], ["Ga", 0.1667, 0.3333, 0.2167], ["Ga", 0.3333, 0.6667, 0.2167], ["Ga", 0.3333, 0.1667, 0.2167], ["Ga", 0.5, 0.5, 0.2167], ["Ga", 0.6667, 0.8333, 0.2167], ["Ga", 0.5, 0.0, 0.2167], ["Ga", 0.6667, 0.3333, 0.2167], ["Ga", 0.8333, 0.6667, 0.2167], ["Ga", 0.8333, 0.1667, 0.2167], ["N", 0.1667, 0.6667, 0.2301], ["N", 0.3333, 1.0, 0.2301], ["N", 0.1667, 0.1667, 0.2301], ["N", 0.3333, 0.5, 0.2301], ["N", 0.5, 0.8333, 0.2301], ["N", 0.5, 0.3333, 0.2301], ["N", 0.6667, 0.6667, 0.2301], ["N", 0.8333, 1.0, 0.2301], ["N", 0.6667, 0.1667, 0.2301], ["N", 0.8333, 0.5, 0.2301], ["N", 0.0, 0.8333, 0.2301], ["N", 1.0, 0.3333, 0.2301], ["H", 0.3333, 1.0, 0.2513], ["H", 0.1667, 0.1667, 0.2513], ["H", 0.3333, 0.5, 0.2513], ["H", 0.5, 0.8333, 0.2513], ["H", 0.6667, 0.6667, 0.2513], ["H", 0.6667, 0.1667, 0.2513], ["H", 0.8333, 0.5, 0.2513], ["H", 0.0, 0.8333, 0.2513], ["H", 1.0, 0.3333, 0.2513], ["O", 0.885, 0.0317, 0.9045], ["O", 0.9794, 0.4859, 0.6232], ["In", 0.6546, 0.5178, 0.8069], ["O", 0.5834, 0.8178, 0.9029], ["O", 0.6456, 0.333, 0.6232], ["Y", 0.9941, 0.3133, 0.7059], ["In", 0.6464, 0.0674, 0.814], ["O", 0.1811, 0.6425, 0.9069], ["O", 0.1834, 0.9882, 0.6735], ["O", 0.0868, 0.2343, 0.7393], ["In", 0.6736, 0.1726, 0.9437], ["O", 0.3327, 0.3088, 0.6846], ["O", 0.3536, 0.6136, 0.7796], ["O", 0.7864, 0.1743, 0.85], ["In", 0.3218, 0.8111, 0.7726], ["Y", 0.4454, 0.6962, 0.8225], ["In", 0.3599, 0.3357, 0.9356], ["In", 0.1505, 0.9334, 0.8117], ["O", 0.8433, 0.1705, 0.9618], ["O", 0.8498, 0.6776, 0.6238], ["O", 0.0198, 0.0035, 0.6231], ["O", 0.3363, 0.4876, 0.9079], ["O", 0.9567, 0.4819, 0.7281], ["O", 0.8541, 0.5134, 0.9042], ["O", 0.8156, 0.3196, 0.6815], ["O", 0.027, 0.7542, 0.8355], ["In", 0.8782, 0.0296, 0.6458], ["O", 0.8562, 0.8396, 0.6694], ["Y", 0.0334, 0.6743, 0.9316], ["O", 0.8408, 0.0825, 0.8004], ["Y", 0.8157, 0.3685, 0.7626], ["O", 0.3911, 0.5047, 0.847], ["Y", 0.6733, 0.6417, 0.6497], ["O", 0.0501, 0.6895, 0.6757], ["In", 0.7999, 0.3108, 0.6384], ["O", 0.5067, 0.0086, 0.6253], ["Y", 0.2338, 0.8564, 0.702], ["O", 0.6827, 0.3416, 0.9619], ["O", 0.9659, 0.4118, 0.7959], ["Y", 0.164, 0.117, 0.7076], ["O", 0.0288, 0.861, 0.908], ["In", 0.711, 0.9981, 0.8795], ["O", 0.7288, 0.6669, 0.9046], ["Y", 0.1942, 0.5101, 0.9389], ["In", 0.3147, 0.334, 0.6425], ["In", 0.8549, 0.339, 0.8858], ["O", 0.2209, 0.0923, 0.841], ["O", 0.2527, 0.662, 0.8367], ["O", 0.4393, 0.0766, 0.6905], ["O", 0.3324, 0.175, 0.6232], ["O", 0.3382, 0.2385, 0.7423], ["Y", 0.0705, 0.0632, 0.8767], ["O", 0.1134, 0.7379, 0.783], ["O", 0.495, 0.4975, 0.6243], ["Y", 0.2813, 0.3846, 0.7653], ["Y", 0.7604, 0.898, 0.7003], ["O", 0.1898, 0.8358, 0.6251], ["O", 0.694, 0.527, 0.6875], ["O", 0.447, 0.3626, 0.7959], ["O", 0.3629, 0.6843, 0.6232], ["In", 0.1717, 0.0056, 0.941], ["O", 0.1781, 0.3253, 0.9616], ["O", 0.9912, 0.4535, 0.8535], ["O", 0.1716, 0.8419, 0.9612], ["O", 0.6875, 0.1553, 0.9022], ["In", 0.502, 0.8233, 0.9403], ["Y", 0.5103, 0.3904, 0.713], ["In", 0.4616, 0.1992, 0.7713], ["In", 0.8769, 0.5324, 0.6945], ["O", 0.6396, 0.2308, 0.7941], ["O", 0.6268, 0.8956, 0.8401], ["O", 0.3514, 0.7893, 0.7312], ["O", 0.8371, 0.1608, 0.6225], ["O", 0.5224, 0.3749, 0.9077], ["O", 0.3399, 0.7819, 0.6738], ["Y", 0.1968, 0.5051, 0.874], ["In", 0.6898, 0.4954, 0.9348], ["O", 0.1466, 0.2861, 0.7996], ["O", 0.5203, 0.4957, 0.9602], ["O", 0.5275, 0.885, 0.7873], ["O", 0.6896, 0.5513, 0.8484], ["O", 0.9955, 0.0048, 0.9606], ["Y", 0.8828, 0.6903, 0.8713], ["In", 0.9097, 0.0789, 0.7605], ["O", 0.5656, 0.7205, 0.6804], ["O", 0.8028, 0.1691, 0.7356], ["O", 0.6724, 0.8402, 0.9626], ["O", 0.1117, 0.269, 0.8573], ["In", 0.9792, 0.2777, 0.8255], ["O", 0.7955, 0.5638, 0.7734], ["In", 0.6405, 0.1447, 0.7046], ["O", 0.9713, 0.1122, 0.6874], ["In", 0.3612, 0.038, 0.6473], ["O", 0.5086, 0.9953, 0.9605], ["O", 0.3322, 0.0016, 0.7872], ["O", 0.1751, 0.486, 0.6853], ["In", 0.0024, 0.1842, 0.9354], ["O", 0.8856, 0.8907, 0.8561], ["O", 0.0276, 0.5231, 0.9618], ["In", 0.8085, 0.8876, 0.818], ["Y", 0.5311, 0.5445, 0.884], ["Y", 0.1714, 0.6053, 0.6468], ["O", 0.6442, 0.7025, 0.8002], ["O", 0.0249, 0.3485, 0.909], ["In", 0.5214, 0.8519, 0.648], ["O", 0.1822, 0.1659, 0.9154], ["O", 0.1657, 0.363, 0.6247], ["O", 0.6855, 0.8445, 0.6255], ["O", 0.7636, 0.8691, 0.7459], ["In", 0.285, 0.2985, 0.8305], ["In", 0.9586, 0.7652, 0.761], ["In", 0.0214, 0.8354, 0.6466], ["O", 0.677, 0.0098, 0.6775], ["In", 0.5628, 0.7324, 0.7623], ["O", 0.3429, 0.1679, 0.9614], ["In", 0.0585, 0.5982, 0.8189], ["Y", 0.3704, 0.6404, 0.7032], ["O", 0.3494, 0.677, 0.9641], ["Y", 0.816, 0.8419, 0.932], ["O", 0.6124, 0.2822, 0.7352], ["O", 0.9753, 0.9257, 0.7883], ["O", 0.4694, 0.5514, 0.7345], ["O", 0.8454, 0.6733, 0.9586], ["O", 0.0814, 0.8958, 0.7291]]}, "structure_after_r2scan": {"lattice_angstrom": [[9.567, 5.524, 0.0], [-9.567, 5.524, 0.0], [0.0, 0.0, 47.94]], "sites_fractional": [["Ga", 0.9925, 0.4963, 0.5844], ["Ga", 0.1698, 0.8328, 0.586], ["Ga", 0.004, 0.0005, 0.5848], ["Ga", 0.1629, 0.338, 0.5861], ["Ga", 0.338, 0.6685, 0.5851], ["Ga", 0.3317, 0.1685, 0.5847], ["Ga", 0.4957, 0.4987, 0.5855], ["Ga", 0.6681, 0.834, 0.5861], ["Ga", 0.5012, 0.0029, 0.5863], ["Ga", 0.6596, 0.3353, 0.5851], ["Ga", 0.835, 0.6666, 0.5853], ["Ga", 0.8334, 0.164, 0.5836], ["N", 0.1657, 0.664, 0.5727], ["N", 0.3343, 0.0015, 0.5725], ["N", 0.1661, 0.1712, 0.5721], ["N", 0.332, 0.5006, 0.5715], ["N", 0.5037, 0.8377, 0.5723], ["N", 0.4956, 0.3342, 0.5711], ["N", 0.6655, 0.6663, 0.5728], ["N", 0.8347, 0.9977, 0.5719], ["N", 0.6665, 0.1684, 0.5723], ["N", 0.8291, 0.4994, 0.5712], ["N", 0.0034, 0.8331, 0.572], ["N", 0.9972, 0.3326, 0.5712], ["Ga", 0.1666, 0.6664, 0.5316], ["Ga", 0.3336, 0.0002, 0.5315], ["Ga", 0.1668, 0.1679, 0.5314], ["Ga", 0.3331, 0.4998, 0.5312], ["Ga", 0.5009, 0.8343, 0.5315], ["Ga", 0.4996, 0.3338, 0.5309], ["Ga", 0.6664, 0.6665, 0.5317], ["Ga", 0.8334, 0.9992, 0.5311], ["Ga", 0.6663, 0.1669, 0.5314], ["Ga", 0.8326, 0.4999, 0.531], ["Ga", 0.0007, 0.8331, 0.5313], ["Ga", 0.0003, 0.3335, 0.5309], ["N", 0.0, 0.5, 0.5177], ["N", 0.1667, 0.8333, 0.5177], ["N", 0.0, 0.0, 0.5177], ["N", 0.1667, 0.3333, 0.5177], ["N", 0.3333, 0.6667, 0.5177], ["N", 0.3333, 0.1667, 0.5177], ["N", 0.5, 0.5, 0.5177], ["N", 0.6667, 0.8333, 0.5177], ["N", 0.5, 0.0, 0.5177], ["N", 0.6667, 0.3333, 0.5177], ["N", 0.8333, 0.6667, 0.5177], ["N", 0.8333, 0.1667, 0.5177], ["Ga", 0.0, 0.5, 0.4769], ["Ga", 0.1667, 0.8333, 0.4769], ["Ga", 0.0, 0.0, 0.4769], ["Ga", 0.1667, 0.3333, 0.4769], ["Ga", 0.3333, 0.6667, 0.4769], ["Ga", 0.3333, 0.1667, 0.4769], ["Ga", 0.5, 0.5, 0.4769], ["Ga", 0.6667, 0.8333, 0.4769], ["Ga", 0.5, 0.0, 0.4769], ["Ga", 0.6667, 0.3333, 0.4769], ["Ga", 0.8333, 0.6667, 0.4769], ["Ga", 0.8333, 0.1667, 0.4769], ["N", 0.1667, 0.6667, 0.4636], ["N", 0.3333, 1.0, 0.4636], ["N", 0.1667, 0.1667, 0.4636], ["N", 0.3333, 0.5, 0.4636], ["N", 0.5, 0.8333, 0.4636], ["N", 0.5, 0.3333, 0.4636], ["N", 0.6667, 0.6667, 0.4636], ["N", 0.8333, 1.0, 0.4636], ["N", 0.6667, 0.1667, 0.4636], ["N", 0.8333, 0.5, 0.4636], ["N", 0.0, 0.8333, 0.4636], ["N", 1.0, 0.3333, 0.4636], ["Ga", 0.1667, 0.6667, 0.4227], ["Ga", 0.3333, 1.0, 0.4227], ["Ga", 0.1667, 0.1667, 0.4227], ["Ga", 0.3333, 0.5, 0.4227], ["Ga", 0.5, 0.8333, 0.4227], ["Ga", 0.5, 0.3333, 0.4227], ["Ga", 0.6667, 0.6667, 0.4227], ["Ga", 0.8333, 1.0, 0.4227], ["Ga", 0.6667, 0.1667, 0.4227], ["Ga", 0.8333, 0.5, 0.4227], ["Ga", 0.0, 0.8333, 0.4227], ["Ga", 1.0, 0.3333, 0.4227], ["N", 0.0, 0.5, 0.4094], ["N", 0.1667, 0.8333, 0.4094], ["N", 0.0, 0.0, 0.4094], ["N", 0.1667, 0.3333, 0.4094], ["N", 0.3333, 0.6667, 0.4094], ["N", 0.3333, 0.1667, 0.4094], ["N", 0.5, 0.5, 0.4094], ["N", 0.6667, 0.8333, 0.4094], ["N", 0.5, 0.0, 0.4094], ["N", 0.6667, 0.3333, 0.4094], ["N", 0.8333, 0.6667, 0.4094], ["N", 0.8333, 0.1667, 0.4094], ["Ga", 0.0, 0.5, 0.3686], ["Ga", 0.1667, 0.8333, 0.3686], ["Ga", 0.0, 0.0, 0.3686], ["Ga", 0.1667, 0.3333, 0.3686], ["Ga", 0.3333, 0.6667, 0.3686], ["Ga", 0.3333, 0.1667, 0.3686], ["Ga", 0.5, 0.5, 0.3686], ["Ga", 0.6667, 0.8333, 0.3686], ["Ga", 0.5, 0.0, 0.3686], ["Ga", 0.6667, 0.3333, 0.3686], ["Ga", 0.8333, 0.6667, 0.3686], ["Ga", 0.8333, 0.1667, 0.3686], ["N", 0.1667, 0.6667, 0.3552], ["N", 0.3333, 1.0, 0.3552], ["N", 0.1667, 0.1667, 0.3552], ["N", 0.3333, 0.5, 0.3552], ["N", 0.5, 0.8333, 0.3552], ["N", 0.5, 0.3333, 0.3552], ["N", 0.6667, 0.6667, 0.3552], ["N", 0.8333, 1.0, 0.3552], ["N", 0.6667, 0.1667, 0.3552], ["N", 0.8333, 0.5, 0.3552], ["N", 0.0, 0.8333, 0.3552], ["N", 1.0, 0.3333, 0.3552], ["H", 0.3333, 1.0, 0.3339], ["H", 0.1667, 0.1667, 0.3339], ["H", 0.3333, 0.5, 0.3339], ["H", 0.5, 0.8333, 0.3339], ["H", 0.6667, 0.6667, 0.3339], ["H", 0.6667, 0.1667, 0.3339], ["H", 0.8333, 0.5, 0.3339], ["H", 0.0, 0.8333, 0.3339], ["H", 1.0, 0.3333, 0.3339], ["Ga", 0.0009, 0.5012, 0.9999], ["Ga", 0.1678, 0.8324, 0.9995], ["Ga", 0.9989, 0.9995, 0.0003], ["Ga", 0.1678, 0.3302, 0.0007], ["Ga", 0.335, 0.6673, 0.0022], ["Ga", 0.3363, 0.167, 0.9996], ["Ga", 0.5024, 0.5003, 0.9984], ["Ga", 0.667, 0.8331, 0.0005], ["Ga", 0.4981, 0.9962, 0.0001], ["Ga", 0.6675, 0.3354, 0.0006], ["Ga", 0.8344, 0.6661, 0.9983], ["Ga", 0.8359, 0.1667, 0.0007], ["N", 0.1677, 0.6678, 0.0139], ["N", 0.3341, 0.9993, 0.013], ["N", 0.1675, 0.1641, 0.0134], ["N", 0.3351, 0.4982, 0.0132], ["N", 0.5019, 0.8341, 0.0142], ["N", 0.5006, 0.3336, 0.0133], ["N", 0.6684, 0.6661, 0.0127], ["N", 0.8339, 0.9998, 0.0138], ["N", 0.6664, 0.1659, 0.0126], ["N", 0.8344, 0.5014, 0.0132], ["N", 0.9999, 0.8325, 0.0127], ["N", 0.0022, 0.3342, 0.0134], ["Ga", 0.1665, 0.6671, 0.0543], ["Ga", 0.3333, 0.9999, 0.0539], ["Ga", 0.1669, 0.1661, 0.0541], ["Ga", 0.3341, 0.4995, 0.054], ["Ga", 0.5007, 0.8339, 0.0545], ["Ga", 0.4999, 0.3336, 0.0539], ["Ga", 0.667, 0.6661, 0.0536], ["Ga", 0.8335, 0.9999, 0.0543], ["Ga", 0.6665, 0.1666, 0.0539], ["Ga", 0.8337, 0.5008, 0.0539], ["Ga", 0.9997, 0.8328, 0.0536], ["Ga", 0.0006, 0.3339, 0.0541], ["N", 0.0, 0.5, 0.0675], ["N", 0.1667, 0.8333, 0.0675], ["N", 0.0, 0.0, 0.0675], ["N", 0.1667, 0.3333, 0.0675], ["N", 0.3333, 0.6667, 0.0675], ["N", 0.3333, 0.1667, 0.0675], ["N", 0.5, 0.5, 0.0675], ["N", 0.6667, 0.8333, 0.0675], ["N", 0.5, 0.0, 0.0675], ["N", 0.6667, 0.3333, 0.0675], ["N", 0.8333, 0.6667, 0.0675], ["N", 0.8333, 0.1667, 0.0675], ["Ga", 0.0, 0.5, 0.1084], ["Ga", 0.1667, 0.8333, 0.1084], ["Ga", 0.0, 0.0, 0.1084], ["Ga", 0.1667, 0.3333, 0.1084], ["Ga", 0.3333, 0.6667, 0.1084], ["Ga", 0.3333, 0.1667, 0.1084], ["Ga", 0.5, 0.5, 0.1084], ["Ga", 0.6667, 0.8333, 0.1084], ["Ga", 0.5, 0.0, 0.1084], ["Ga", 0.6667, 0.3333, 0.1084], ["Ga", 0.8333, 0.6667, 0.1084], ["Ga", 0.8333, 0.1667, 0.1084], ["N", 0.1667, 0.6667, 0.1217], ["N", 0.3333, 1.0, 0.1217], ["N", 0.1667, 0.1667, 0.1217], ["N", 0.3333, 0.5, 0.1217], ["N", 0.5, 0.8333, 0.1217], ["N", 0.5, 0.3333, 0.1217], ["N", 0.6667, 0.6667, 0.1217], ["N", 0.8333, 1.0, 0.1217], ["N", 0.6667, 0.1667, 0.1217], ["N", 0.8333, 0.5, 0.1217], ["N", 0.0, 0.8333, 0.1217], ["N", 1.0, 0.3333, 0.1217], ["Ga", 0.1667, 0.6667, 0.1625], ["Ga", 0.3333, 1.0, 0.1625], ["Ga", 0.1667, 0.1667, 0.1625], ["Ga", 0.3333, 0.5, 0.1625], ["Ga", 0.5, 0.8333, 0.1625], ["Ga", 0.5, 0.3333, 0.1625], ["Ga", 0.6667, 0.6667, 0.1625], ["Ga", 0.8333, 1.0, 0.1625], ["Ga", 0.6667, 0.1667, 0.1625], ["Ga", 0.8333, 0.5, 0.1625], ["Ga", 0.0, 0.8333, 0.1625], ["Ga", 1.0, 0.3333, 0.1625], ["N", 0.0, 0.5, 0.1759], ["N", 0.1667, 0.8333, 0.1759], ["N", 0.0, 0.0, 0.1759], ["N", 0.1667, 0.3333, 0.1759], ["N", 0.3333, 0.6667, 0.1759], ["N", 0.3333, 0.1667, 0.1759], ["N", 0.5, 0.5, 0.1759], ["N", 0.6667, 0.8333, 0.1759], ["N", 0.5, 0.0, 0.1759], ["N", 0.6667, 0.3333, 0.1759], ["N", 0.8333, 0.6667, 0.1759], ["N", 0.8333, 0.1667, 0.1759], ["Ga", 0.0, 0.5, 0.2167], ["Ga", 0.1667, 0.8333, 0.2167], ["Ga", 0.0, 0.0, 0.2167], ["Ga", 0.1667, 0.3333, 0.2167], ["Ga", 0.3333, 0.6667, 0.2167], ["Ga", 0.3333, 0.1667, 0.2167], ["Ga", 0.5, 0.5, 0.2167], ["Ga", 0.6667, 0.8333, 0.2167], ["Ga", 0.5, 0.0, 0.2167], ["Ga", 0.6667, 0.3333, 0.2167], ["Ga", 0.8333, 0.6667, 0.2167], ["Ga", 0.8333, 0.1667, 0.2167], ["N", 0.1667, 0.6667, 0.2301], ["N", 0.3333, 1.0, 0.2301], ["N", 0.1667, 0.1667, 0.2301], ["N", 0.3333, 0.5, 0.2301], ["N", 0.5, 0.8333, 0.2301], ["N", 0.5, 0.3333, 0.2301], ["N", 0.6667, 0.6667, 0.2301], ["N", 0.8333, 1.0, 0.2301], ["N", 0.6667, 0.1667, 0.2301], ["N", 0.8333, 0.5, 0.2301], ["N", 0.0, 0.8333, 0.2301], ["N", 1.0, 0.3333, 0.2301], ["H", 0.3333, 1.0, 0.2513], ["H", 0.1667, 0.1667, 0.2513], ["H", 0.3333, 0.5, 0.2513], ["H", 0.5, 0.8333, 0.2513], ["H", 0.6667, 0.6667, 0.2513], ["H", 0.6667, 0.1667, 0.2513], ["H", 0.8333, 0.5, 0.2513], ["H", 0.0, 0.8333, 0.2513], ["H", 1.0, 0.3333, 0.2513], ["O", 0.8681, 0.0192, 0.9052], ["O", 0.9698, 0.4793, 0.6229], ["In", 0.6346, 0.5078, 0.8073], ["O", 0.5528, 0.799, 0.9009], ["O", 0.6404, 0.3331, 0.6231], ["Y", 0.9776, 0.3033, 0.7059], ["In", 0.6288, 0.0543, 0.8141], ["O", 0.1644, 0.633, 0.9069], ["O", 0.1707, 0.9794, 0.6739], ["O", 0.069, 0.2238, 0.7396], ["In", 0.6661, 0.1667, 0.9444], ["O", 0.3187, 0.3028, 0.6852], ["O", 0.3337, 0.6007, 0.7799], ["O", 0.7672, 0.16, 0.8501], ["In", 0.3006, 0.7952, 0.7725], ["Y", 0.4256, 0.6847, 0.8226], ["In", 0.3466, 0.3309, 0.9356], ["In", 0.132, 0.9203, 0.8123], ["O", 0.8362, 0.166, 0.9621], ["O", 0.8398, 0.6717, 0.6236], ["O", 0.0117, 0.9969, 0.6232], ["O", 0.319, 0.4805, 0.9081], ["O", 0.9393, 0.4722, 0.7285], ["O", 0.8381, 0.5033, 0.9042], ["O", 0.8007, 0.3105, 0.6815], ["O", 0.0101, 0.7416, 0.836], ["In", 0.868, 0.0205, 0.6457], ["O", 0.8451, 0.8317, 0.6693], ["Y", 0.0194, 0.6661, 0.9319], ["O", 0.8222, 0.0683, 0.8004], ["Y", 0.7963, 0.3573, 0.7628], ["O", 0.3736, 0.495, 0.8475], ["Y", 0.6633, 0.6326, 0.6496], ["O", 0.0381, 0.6782, 0.6751], ["In", 0.79, 0.3032, 0.6382], ["O", 0.4992, 0.0046, 0.6256], ["Y", 0.2209, 0.8454, 0.7017], ["O", 0.6735, 0.3365, 0.9617], ["O", 0.9447, 0.3964, 0.7962], ["Y", 0.1491, 0.1072, 0.7075], ["O", 0.0184, 0.8527, 0.9076], ["In", 0.6947, 0.9833, 0.8796], ["O", 0.7176, 0.6628, 0.9052], ["Y", 0.1806, 0.5043, 0.9394], ["In", 0.3063, 0.3292, 0.6427], ["In", 0.8375, 0.3272, 0.8864], ["O", 0.203, 0.0807, 0.8412], ["O", 0.2332, 0.6503, 0.837], ["O", 0.424, 0.0632, 0.6906], ["O", 0.326, 0.1719, 0.6234], ["O", 0.3209, 0.2277, 0.7423], ["Y", 0.0538, 0.0517, 0.8771], ["O", 0.0927, 0.7196, 0.7829], ["O", 0.4855, 0.4934, 0.6243], ["Y", 0.2629, 0.3723, 0.7658], ["Y", 0.7454, 0.8858, 0.7002], ["O", 0.1826, 0.8327, 0.625], ["O", 0.6806, 0.5187, 0.6881], ["O", 0.4287, 0.3499, 0.7963], ["O", 0.3531, 0.6797, 0.6231], ["In", 0.1652, 0.0003, 0.9408], ["O", 0.1681, 0.3205, 0.9616], ["O", 0.9715, 0.4395, 0.8537], ["O", 0.1622, 0.8352, 0.9609], ["O", 0.6732, 0.1417, 0.9028], ["In", 0.4929, 0.8157, 0.9401], ["Y", 0.4963, 0.3832, 0.7135], ["In", 0.4416, 0.1854, 0.7714], ["In", 0.8645, 0.5241, 0.6943], ["O", 0.6189, 0.2151, 0.7939], ["O", 0.6082, 0.8815, 0.8401], ["O", 0.3372, 0.7766, 0.7313], ["O", 0.8317, 0.156, 0.6226], ["O", 0.508, 0.3747, 0.907], ["O", 0.3271, 0.7696, 0.6739], ["Y", 0.1777, 0.4945, 0.8745], ["In", 0.6749, 0.4875, 0.9348], ["O", 0.1295, 0.274, 0.8002], ["O", 0.5094, 0.491, 0.9601], ["O", 0.506, 0.8732, 0.7877], ["O", 0.6727, 0.55, 0.8485], ["O", 0.9908, 0.0001, 0.961], ["Y", 0.8663, 0.6792, 0.8718], ["In", 0.8883, 0.0711, 0.7603], ["O", 0.5526, 0.7086, 0.6802], ["O", 0.7859, 0.1628, 0.736], ["O", 0.6642, 0.8339, 0.9621], ["O", 0.0934, 0.2567, 0.8577], ["In", 0.9604, 0.2639, 0.8259], ["O", 0.7758, 0.5514, 0.7737], ["In", 0.6256, 0.1356, 0.7045], ["O", 0.9573, 0.1031, 0.6878], ["In", 0.3488, 0.0297, 0.6471], ["O", 0.5019, 0.9882, 0.9607], ["O", 0.3083, 0.9864, 0.7864], ["O", 0.1587, 0.4745, 0.6855], ["In", 0.9917, 0.1761, 0.9355], ["O", 0.8671, 0.8805, 0.8567], ["O", 0.0163, 0.5182, 0.9622], ["In", 0.7902, 0.8732, 0.8182], ["Y", 0.5167, 0.5501, 0.8849], ["Y", 0.1604, 0.5932, 0.6465], ["O", 0.6247, 0.6913, 0.7997], ["O", 0.0092, 0.3391, 0.9093], ["In", 0.5105, 0.8445, 0.648], ["O", 0.1691, 0.1581, 0.9152], ["O", 0.1602, 0.3617, 0.6244], ["O", 0.6768, 0.8393, 0.6256], ["O", 0.7436, 0.8626, 0.7458], ["In", 0.2681, 0.2882, 0.8313], ["In", 0.9416, 0.7513, 0.7611], ["In", 0.0111, 0.8268, 0.6464], ["O", 0.6625, 0.9994, 0.6781], ["In", 0.5433, 0.7239, 0.7623], ["O", 0.3346, 0.1644, 0.9611], ["In", 0.0387, 0.5837, 0.819], ["Y", 0.3561, 0.6276, 0.7029], ["O", 0.34, 0.6697, 0.964], ["Y", 0.8137, 0.8343, 0.9335], ["O", 0.5937, 0.2705, 0.7354], ["O", 0.956, 0.9079, 0.789], ["O", 0.4522, 0.5412, 0.7351], ["O", 0.8359, 0.6658, 0.9589], ["O", 0.0616, 0.8784, 0.7287]]}, "definitions": "The barrier for holes is the channel's valence edge less the insulator's, and that for electrons is the insulator's conduction edge less the channel's. By our own rule, the glass's valence edge passes over one filled level for every 20 anions, which in oxides usually puts it 0.2 to 0.7 eV under the highest, and with nitrogen can put it further. Its conduction edge passes over up to as many empty levels that are spread over fewer than ten atoms.", "run_times": ["r²SCAN and HSE06 on the channel's crystal (4 atoms): 11 s on 16 vCPUs (Intel Xeon).", "melt, quench and vibrations of the glass with PET-MAD, 6 runs (105 atoms): 1,404 to 2,245 s each on 4 vCPUs (AMD EPYC).", "r²SCAN relaxation of the glass in the DFT code, 6 runs (105 atoms): 129 to 662 s each on 16 vCPUs (AMD EPYC, Intel Xeon).", "levels of the glass in the DFT code, once with HSE06 and twice with dielectric-dependent PBE0, 6 runs (105 atoms): 390 to 559 s each on 16 vCPUs (Intel Xeon).", "melt and quench of the insulator on the channel with PET-MAD, 10 runs (292 atoms): 1,237 to 1,645 s each on 16 vCPUs (AMD EPYC).", "r²SCAN relaxation of the stack in the DFT code, 10 runs (382 atoms): 281 to 666 s each on 16 vCPUs (AMD EPYC, Intel Xeon)."]}